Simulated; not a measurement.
{"formula": "La4RhIrTe2", "space_group": "P2/m", "property": "Mössbauer parameters", "of": {"nucleus": "193Ir"}, "method": {"name": "r²SCAN+rVV10", "program": "dft", "known_error": "These runs use's own PAW data, which differ from the ground state's."}, "notes": ["Spin–orbit coupling is left out, which can move the gradients at and beside Ir and Te. In our tests it moved some heavy elements' by next to nothing, and Bi's in Bi₂Se₃ by over half."], "structure": {"cell": {"a": 7.379, "b": 4.272, "c": 7.968, "beta": 108.01}, "sites": [["La", "2m", 0.2642, 0, 0.7903], ["La", "2n", 0.2384, 0.5, 0.2095], ["Rh", "1a", 0, 0, 0], ["Ir", "1e", 0.5, 0.5, 0], ["Te", "1f", 0, 0.5, 0.5], ["Te", "1g", 0.5, 0, 0.5]], "relaxed_in": "r²SCAN+rVV10", "starting_structure": "a calculated one from the Alexandria database"}, "values": {"sites": {"Ir": {"isomer_shift_mm_per_s": 3.72, "quadrupole_splitting_mm_per_s": -1.59, "Vzz_1e21_V_per_m2": -10.2, "asymmetry": 0.3, "Vzz_axis": "at 62° to its shortest bond (to La)"}}}, "ground_state": {"method": "r²SCAN+rVV10", "program": "dft", "energy_above_hull_meV_per_atom": 48, "magnetic_order": "none"}, "notes_on_the_results": {"notes": ["The parameters are for atoms at rest. Velocities are for the γ ray of 73 keV. The splitting has the sign of eQVzz, for the ground level's tabulated quadrupole moment Q of +751 mb (Stone, IAEA, INDC(NDS)-0833, 2021).", "At Ir, a coarser mesh of k-points changes the quadrupole splitting by 0.10 mm/s.", "By Löwdin's projections in the DFT code, Ir's d orbitals hold 8.22 electrons, and dxy + dx²−y² − (dxz + dyz)/2 − dz² is −0.02, with z along the axis of Vzz. These counts move charge from anions to cations, so they compare only between sites with like neighbours, and to about 0.03 electron. A positive imbalance makes Vzz more positive, but uneven p orbitals, which aren't counted, often outweigh it.", "The isomer shift is against Ir metal, from the density at the nucleus by a straight line that is fitted to the measured shifts of 7 sites. So few sites make the known error itself unsure, and five of them are complex ions, which we calculated in salts of our own choice."]}, "run_times": {"this_property": ["r²SCAN+rVV10 single point with electric field gradients (8 atoms, 1,728 k-points): 2.1 min on 16 vCPUs (Intel Xeon).", "r²SCAN+rVV10 single point with electric field gradients on a coarser k-mesh as a check (8 atoms, 800 k-points): 1.7 min on 4 vCPUs (Intel Xeon).", "r²SCAN+rVV10 single point (8 atoms, 384 k-points): 19 s on 16 vCPUs (AMD EPYC).", "Together these used 45 vCPU-minutes."]}}